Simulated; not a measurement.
{"formula": "AgMg2AlTe4", "space_group": "I-42m", "property": "point defect", "of": {"defect": "Te vacancy"}, "method": {"name": "HSE06 supercell at one k-point, with the atoms held where r²SCAN+rVV10 left them after a search in PBEsol, and corrected for its size", "program": "VASP 6.6.1, with our DFT code for the band gap and the permittivities, and pydefect 0.10.1 for the correction", "known_error": "Seven anion vacancies' levels were 0.5 eV from measured ones on average."}, "notes": ["Charges from +2 to −4 were calculated, in a supercell of 48 atoms whose images lie 11.9 Å apart. There, at one mean-value k-point, away from Γ, VASP relaxed 23 defect structures with PBEsol, and then, with r²SCAN+rVV10, the best at each charge that the defect held. A relaxation stops, often at its first step in the second functional, once it is predicted to gain under 4 meV more in the first or 8 meV in the second, and that gain is counted. One that runs out of steps may have up to 50 meV left. The size correction (after Kumagai and Oba) uses a static permittivity of 8.0 to 8.1 by axis.", "Only the nearest neighbours are listed, so longer bonds may be left out.", "The remaining notes are on the crystal's structure and ground state.", "r²SCAN+rVV10 puts Cu's and Ag's filled d levels too high, so such a compound's gap is typically 0.6 to 1.1 eV too narrow, and can close.", "With spin–orbit coupling a gap in r²SCAN+rVV10 is usually too narrow, so it needn't be nearer the real one than the gap without."], "caution": "Some of these results are doubtful; see the notes after them.", "values": {"host_band_gap_eV": 2.68, "stable_charges": [2, 0, -1, -2], "transition_levels": [{"charges": "+2/0", "above_valence_band_eV": 0.98, "below_conduction_band_eV": 1.69}, {"charges": "0/-1", "above_valence_band_eV": 1.95, "below_conduction_band_eV": 0.72}, {"charges": "-1/-2", "above_valence_band_eV": 2.45, "below_conduction_band_eV": 0.22}]}, "structure": {"cell": {"a": 6.402, "c": 12.414}, "sites": [["Ag", "2a", 0, 0, 0], ["Mg", "4d", 0, 0.5, 0.25], ["Al", "2b", 0, 0, 0.5], ["Te", "8i", 0.2378, 0.2378, 0.3794]], "relaxed_in": "r²SCAN+rVV10", "starting_structure": "a calculated one from the Alexandria database"}, "ground_state": {"method": "r²SCAN+rVV10", "program": "our DFT code", "energy_above_hull_meV_per_atom": 6, "magnetic_order": "none"}, "notes_on_the_results": {"notes": ["VASP then ran HSE06 on five of the defect's structures and on the perfect cell, with the atoms held. Those are the states that were stable in r²SCAN or might become so, and the hybrid hasn't tested any other charge. The valence-band top is the perfect cell's highest level, moved by r²SCAN's step from its k-point to the true top, and the gap of 2.7 eV is HSE06's by our DFT code. These values leave out spin–orbit coupling, which narrows the ground state's gap by 0.19 eV.", "As the Fermi level rises through the gap, the defect's charge goes from +2 to 0, then −1, then −2. (+2/0) lies 0.98 eV above the valence-band top and 1.69 eV below the conduction-band bottom. It takes more than one electron at once (negative U), and there the charge +1 lies 0.41 eV higher. (0/−1) lies 1.95 eV above the valence-band top and 0.72 eV below the conduction-band bottom. (−1/−2) lies 2.45 eV above the valence-band top and 0.22 eV below the conduction-band bottom.", "Counting from the valence-band top, the study from r²SCAN+rVV10's energies, in the same gap, has (+2/0) at 0.75 eV; (0/−1) at 1.90 eV; (−1/−2) at 2.50 eV.", "At a charge of +2, its nearest Al (at first 2.62 Å away) moves about 0.7 Å outwards, its 2 nearest Mg (at first 2.78 Å away) move about 0.75 Å outwards, and its nearest Ag (at first 2.81 Å away) moves about 0.7 Å outwards. At a charge of 0, one Ag atom nearby moves 1.8 Å towards the site, and then has 1 Al at 2.62 Å and 2 Mg at 3.03 to 3.09 Å. At a charge of −1, with one unpaired electron and 45% of the atoms' spin on one Al and one Ag, one Ag atom nearby moves 2.0 Å towards the site, and then has 1 Al at 2.58 Å and 2 Mg at 2.83 Å. At a charge of −2, one Ag atom nearby moves 2.0 Å towards the site, and then has 1 Al at 2.50 Å and 2 Mg at 2.76 Å.", "That near the conduction-band bottom, and at so high a charge, (−1/−2) may not lie in the gap at all, given the error of the correction for the cell's size.", "HSE06 often makes so wide a gap too narrow, by a few tenths of an eV or, in the widest, by over 2 eV, so levels may lie further from one edge or both than is given, and one just inside the true gap may be missed."]}, "run_times": {"this_property": ["Our DFT code, r²SCAN single point, 2 runs (8 atoms): 10 s (36 k-points) and 26 s (147 k-points) on 4 vCPUs.", "Our DFT code, r²SCAN single point with band energies, 3 runs (8 atoms): from 5 s (75 k-points, bands at 4 k-points) to 17 s (36 k-points, bands at 39 k-points) on 4 vCPUs (Intel Xeon 6975P-C), summing to 30 s.", "Our DFT code, HSE06 single point with band energies (8 atoms, 75 k-points, bands at 3 k-points): 78 s on 16 vCPUs (AMD EPYC).", "Our DFT code, r²SCAN DFPT Γ-point phonons, permittivity and Born charges with their ground state (8 atoms, 75 k-points, 7×7×7 k-mesh for the density and further k-points of its own for the field's response): 43 s on 16 vCPUs (AMD EPYC).", "pydefect, finite-size charge corrections, 30 runs: 2 to 4 s each on 4 vCPUs (AMD EPYC), summing to 78 s.", "Its runs, timed or not, include those on the perfect crystal, and the semilocal search for the defect's structures."]}}